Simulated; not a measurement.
{"formula": "Ni2CoMn3(PO4)6", "space_group": "P1", "property": "relaxed structure and formation energy", "method": {"name": "r²SCAN+U (U = 2.4 eV on Ni, 2.3 eV on Co and 1.7 eV on Mn)", "program": "dft", "known_error": "On oxides and halides with a U in our tests, it missed measured formation enthalpies by 0.03 eV per atom and volumes by 1% on average. Its competing phases and elements may have used any of our builds. Put on one zero, their energies agreed within 0.13 meV per atom in nine of ten, but about one magnetic run in fifty ended in another state."}, "notes": ["A learned potential took the relaxation's first steps, and DFT finished it. No distortion of lower symmetry was looked for, except any that an order of spins or orbitals brings, so the crystal may be unstable against one.", "The hull is built from a list of measured and predicted phases of these elements, in the same method. Most of those were relaxed by a learned potential and then loosely by DFT, which in a few left the potential's cell as it was.", "The energies of the metals with a U, and of O₂, F₂ and Cl₂, each have a shift that is fitted to measured formation enthalpies.", "A label such as Ni1 counts that element's sites, in the structure's order.", "The formation energy is relative to Ni's fitted energy, Co's fitted energy, Mn's fitted energy, black P (measured enthalpies usually start from red P or else from white P, which lies higher) and O₂'s fitted energy.", "In our tests on oxides, the gap in r²SCAN with a U missed measured ones by 0.5 eV on average, and was about as often too wide as too narrow.", "r²SCAN+U can choose the wrong magnetic order, or give one to a crystal that really has none.", "With a U, an order of the d orbitals can distort a crystal far more than it really does."], "caution": "Some of these results are doubtful; see the notes after them.", "values": {"formation_energy_eV_per_atom": -2.097, "energy_above_hull_meV_per_atom": 40, "band_gap_eV": 0.74, "gap_is_direct": false, "least_direct_gap_eV": 0.81, "density_g_per_cm3": 3.64, "volume_Å3_per_atom": 11.55, "magnetic_order": "ferrimagnetic", "kind_of_order_is_decided_in_this_method": false, "net_moment_μB_per_formula_unit": 0.0, "dimensions_of_bonding": 3, "is_polar": true, "nearest_neighbours_Å": {"P–O": 1.49, "Mn–O": 1.83, "Co–O": 1.88, "Ni–O": 2.04}, "neighbours": {"Ni1 and Ni2": "6 O at 2.04 to 2.17 Å", "Co": "6 O at 1.88 to 2.08 Å [CoO₆ octahedron, uneven bonds, angles 79 to 102°]", "Mn1": "6 O at 1.87 to 2.15 Å [MnO₆ octahedron, uneven bonds, angles 78 to 100°]", "Mn2 and Mn3": "6 O at 1.83 to 1.94 Å [MnO₆ octahedron, angles 79 to 97°]", "P1, P2, P3, P4, P5 and P6": "4 O at 1.49 to 1.57 Å", "O1, O2, O6, O9, O13, O17, O21 and O22": "1 P at 1.53 to 1.57 Å, 1 Mn at 1.92 to 2.15 Å and 1 Ni at 2.04 to 2.17 Å", "O3, O7 and O12": "1 P at 1.50 to 1.52 Å and 1 Co at 1.88 to 1.93 Å (P–O–Co 149 to 151°)", "O4, O8, O11, O15, O16, O19, O20, O23 and O24": "1 P at 1.49 to 1.53 Å and 1 Mn at 1.83 to 1.99 Å (P–O–Mn 150 to 156°)", "O5, O10 and O14": "1 P at 1.53 to 1.54 Å, 1 Ni at 2.07 to 2.15 Å and 1 Co at 2.00 to 2.08 Å", "O18": "1 P at 1.56 Å, 1 Mn at 1.92 Å and 1 Ni at 2.13 Å"}, "shortest_distances_of_other_pairs_Å": {"Ni–Mn": 2.86, "Ni–Co": 2.86}, "lowest_mixture_of_other_formulas": [{"formula": "MnPO4", "space_group": "P2_1/c", "share_of_atoms": 0.5, "formation_energy_eV_per_atom": -2.34, "structure_is_by_analogy": true}, {"formula": "Ni2P2O7", "space_group": "P2_1/c", "share_of_atoms": 0.306, "formation_energy_eV_per_atom": -2.1, "structure_is_from": "the Materials Project"}, {"formula": "Co2P2O7", "space_group": "P2_1/c", "share_of_atoms": 0.153, "formation_energy_eV_per_atom": -2.133, "structure_is_from": "the Materials Project"}, {"formula": "O2", "share_of_atoms": 0.042}], "energy_above_that_mixture_meV_per_atom": 40}, "structure": {"cell": {"a": 8.248, "b": 8.295, "c": 8.396, "alpha": 60.53, "beta": 61.13, "gamma": 61.46}, "sites": [["Ni", "1a", 0, 0, 0], ["Ni", "1a", 0.4972, 0.4987, 0.5013], ["Co", "1a", 0.3549, 0.3556, 0.3614], ["Mn", "1a", 0.1351, 0.1434, 0.1457], ["Mn", "1a", 0.6388, 0.6434, 0.6418], ["Mn", "1a", 0.8564, 0.8579, 0.8614], ["P", "1a", 0.0392, 0.7524, 0.4655], ["P", "1a", 0.2487, 0.5429, 0.9585], ["P", "1a", 0.4591, 0.037, 0.7494], ["P", "1a", 0.5432, 0.9554, 0.2499], ["P", "1a", 0.7459, 0.4609, 0.0402], ["P", "1a", 0.9498, 0.2523, 0.5506], ["O", "1a", 0.0463, 0.9198, 0.2663], ["O", "1a", 0.0835, 0.7445, 0.9386], ["O", "1a", 0.1127, 0.3133, 0.5181], ["O", "1a", 0.1899, 0.379, 0.991], ["O", "1a", 0.2387, 0.5942, 0.4495], ["O", "1a", 0.2603, 0.0426, 0.9065], ["O", "1a", 0.308, 0.5128, 0.1166], ["O", "1a", 0.3823, 0.9846, 0.1919], ["O", "1a", 0.4096, 0.5656, 0.7554], ["O", "1a", 0.4504, 0.2386, 0.5897], ["O", "1a", 0.507, 0.8826, 0.6703], ["O", "1a", 0.5142, 0.1156, 0.3067], ["O", "1a", 0.5631, 0.7515, 0.4158], ["O", "1a", 0.5862, 0.4483, 0.2389], ["O", "1a", 0.6175, 0.9915, 0.8251], ["O", "1a", 0.6736, 0.5088, 0.881], ["O", "1a", 0.7465, 0.934, 0.0865], ["O", "1a", 0.747, 0.4147, 0.5741], ["O", "1a", 0.8219, 0.6175, 0.9994], ["O", "1a", 0.8807, 0.68, 0.5035], ["O", "1a", 0.9071, 0.2617, 0.0492], ["O", "1a", 0.9344, 0.0852, 0.7518], ["O", "1a", 0.9766, 0.1964, 0.3937], ["O", "1a", 0.9955, 0.8205, 0.625]], "relaxed_in": "r²SCAN+U (U = 2.4 eV on Ni, 2.3 eV on Co and 1.7 eV on Mn)", "before_relaxation": {"source": "a calculated one from the Materials Project", "space_group": "R3", "cell": {"a": 8.561, "c": 20.42}, "sites": [["Ni", "3a", 0, 0, 0], ["Ni", "3a", 0, 0, 0.4971], ["Co", "3a", 0, 0, 0.1412], ["Mn", "3a", 0, 0, 0.3556], ["Mn", "3a", 0, 0, 0.6394], ["Mn", "3a", 0, 0, 0.8562], ["P", "9b", 0.0013, 0.709, 0.7473], ["P", "9b", 0.0395, 0.3726, 0.9147], ["O", "9b", 0, 0.1987, 0.3111], ["O", "9b", 0.0002, 0.1998, 0.185], ["O", "9b", 0.0005, 0.8078, 0.6845], ["O", "9b", 0.0146, 0.1798, 0.9231], ["O", "9b", 0.022, 0.8378, 0.4219], ["O", "9b", 0.1374, 0.6675, 0.4772], ["O", "9b", 0.1682, 0.6852, 0.7395], ["O", "9b", 0.1727, 0.4873, 0.2406]]}}, "notes_on_the_results": {"notes": ["The crystal's relaxation began in space group R3 with 36 atoms in the primitive cell, and didn't keep that symmetry.", "Through its 6 O, Ni1 shares faces with 2 Mn, and corners with 6 P. Through its 6 O, Ni2 shares faces with 1 Co and 1 Mn, and corners with 6 P. Through its 6 O, Co shares a face with 1 Ni, and corners with 6 P. Through its 6 O, each Mn shares a face with 1 Ni, and corners with 6 P. Through its 4 O, each P shares corners with 2 Ni, 1 Co and 3 Mn.", "No other structure of this formula was found to lie lower.", "Occupations of the d shells' natural orbitals, out of 1 for each spin, with U = 2.3 eV on Co and 1.7 eV on Mn and 2.4 eV on Ni: Ni2, majority 1.00 × 3, 0.99 × 2 and minority 1.00 × 2, 0.99, 0.11, 0.10; Ni1, majority 1.00 × 4, 0.99 and minority 1.00 × 2, 0.99, 0.11, 0.10; Co, majority 1.00 × 3, 0.99 × 2 and minority 1.00, 0.29, 0.24, 0.15 × 2; Mn1, majority 1.00, 0.99 × 2, 0.97, 0.39 and minority 0.22, 0.15, 0.08, 0.07, 0.06. Other sites are left out.", "The electrons with a U may settle in several states, and this is the lowest that a search found in this cell. The orbitals with a U have less symmetry than the starting structure, and the atoms were free to follow.", "The band gap is indirect, from the zone-boundary point k = (0.5, 0.5, 0.5) to Γ. Both edges of the gap belong to the spin of the positive moments. The least direct gap within one spin lies at a point near k = (−0.05, 0.29, 0.24). Here k is in the reciprocal axes of the conventional cell."]}, "run_times": {"relaxation_and_ground_state": ["The learned potential PET-OMat, first guess at the structure, which DFT may not use (36 atoms): 14 s on 4 vCPUs (Intel Xeon).", "r²SCAN+U single point, 6 runs (36 atoms, 3×3×3 k-mesh, spin-polarised): 48 s to 16 min each on 16 vCPUs (AMD EPYC), summing to 47 min.", "r²SCAN+U search for the lowest filling of the orbitals, 3 runs (36 atoms, spin-polarised, light settings): from 1.9 min (8 k-points) to 22 min (9 k-points) on 4 vCPUs (AMD EPYC), summing to 33 min.", "r²SCAN+U relaxation, 8 runs (36 atoms, spin-polarised): from 2.4 min (5×5×5 k-mesh, 2 steps) to 7.9 min (98 k-points, 14 steps) on 16 vCPUs (AMD EPYC), summing to 37 min.", "r²SCAN+U single point, 60 runs (spin-polarised): from 23 s (36 atoms, 3×3×3 k-mesh, light settings) to 3.8 min (36 atoms, 192 k-points) on 16 vCPUs, summing to 47 min.", "r²SCAN+U single point with band energies, 3 runs (36 atoms, 144 k-points, spin-polarised): from 2.2 min (bands at 15 k-points) to 5.1 min (bands at 229 k-points) on 16 vCPUs (AMD EPYC), summing to 11 min.", "Together these used 40 vCPU-hours."]}}